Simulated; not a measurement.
{"formula": "SrMoO3", "space_group": "P4/mmm", "property": "plasma frequency and Fermi velocity", "method": {"name": "r²SCAN+U (U = 2.7 eV on Mo)", "program": "The DFT code and BoltzTraP2 26.3.1", "known_error": "In our tests on 28 metals, its plasma frequencies missed the measured ones by 13% in the median and were mostly too high, most of all in the magnets Fe and FeSn, at 1.7 and 2.6 times the measured."}, "notes": ["BoltzTraP2 interpolated the bands from 972 irreducible k-points. The sums over the Fermi surface are at 300 K, without spin–orbit coupling. The plasma frequency is Drude's, unscreened. All electrons are taken to have one mean free path λ, which isn't calculated. Correlations that make electrons heavier are left out.", "These figures depend on the U, and this method can leave a real Mott insulator metallic.", "These are the figures of the magnetic order that is given, and can change much with that order.", "The remaining notes are on the crystal's structure and ground state.", "r²SCAN+U can choose the wrong magnetic order, or give one to a crystal that really has none.", "With a U, an order of the d orbitals can distort a crystal far more than it really does."], "caution": "Some of these results are doubtful; see the notes after them.", "structure": {"cell": {"a": 4.063, "c": 3.905}, "sites": [["Sr", "1a", 0, 0, 0], ["Mo", "1d", 0.5, 0.5, 0.5], ["O", "1c", 0.5, 0.5, 0], ["O", "2e", 0, 0.5, 0.5]], "relaxed_in": "r²SCAN+U (U = 2.7 eV on Mo)", "starting_structure": "a calculated one from the Materials Project"}, "values": {"plasma_frequency_eV": 3.03, "rms_fermi_velocity_1e5_m_per_s": 5.86, "resistivity_times_mean_free_path_1e-16_ohm_m2": 31.8, "lowest_plasma_frequency_eV": 0.19, "highest_plasma_frequency_eV": 5.23, "resistivity_times_mean_free_path_along_best_axis_1e-16_ohm_m2": 10.7, "resistivity_times_mean_free_path_along_worst_axis_1e-16_ohm_m2": null}, "ground_state": {"method": "r²SCAN+U", "program": "dft", "energy_above_hull_meV_per_atom": 30, "magnetic_order": "antiferromagnetic"}, "notes_on_the_results": {"notes": ["The plasma frequency is 0.19 eV in the ab plane and 5.23 along c, with a root mean square of 3.03.", "The resistivity times λ is 3300 × 10⁻¹⁶ Ω m² in the ab plane and 10.7 along c, with a harmonic mean of 31.8. A product of over 999 isn't given as a value, since it is only rough, and the k-mesh's noise can make it far too low.", "A plasma frequency under 0.2 eV may be mostly the k-mesh's noise.", "Its free electrons move almost only along one direction. Such a metal often opens a gap by a Peierls distortion, which needs a larger cell or less symmetry than the relaxation allows.", "The remaining notes are on the crystal's structure and ground state.", "The crystal's relaxation began in space group Pm-3m with 5 atoms in the primitive cell, and didn't keep that symmetry.", "The crystal lies 30 meV per atom above another structure of this formula, one from the Materials Project in space group P-1.", "The crystal comes out as a metal with its U, which suits insulators: a U favours moments, and an order of charges or orbitals that would open a gap can be missed."]}, "run_times": {"this_property": ["r²SCAN+U single point with band energies, 7 runs (10 atoms, 648 k-points, spin-polarised): from 13 s (bands at 69 k-points) to 41 s (bands at 972 k-points) on 16 vCPUs (AMD EPYC), summing to 2.8 min.", "BoltzTraP2, band interpolation and Boltzmann transport, 4 runs (10 atoms, 6 bands): from 4 s (69 irreducible k-points) to 10 s (972 irreducible k-points) on 4 vCPUs (AMD EPYC), summing to 23 s.", "Together these used 46 vCPU-minutes."]}}